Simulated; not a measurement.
{"series": "MoF6* → MoF5* + F* on tetragonal MoSi₂(112)", "what_changes": "the layer that covers the face", "about": "These values are gathered from the members' own records, and the series may have further members that aren't given here. A pair of members is compared in the methods that have both. The methods disagree on it if two put it in opposite orders, each by more than any stated margin, and it's otherwise too close to tell if one is within that margin. Signs are counted likewise. A percentage is null where the mean size is within the margin. Agreement between methods doesn't show that they're right.", "quantities": [{"quantity": "the top above the free molecule, in eV", "methods_and_checks": ["Plane-wave PAW DFT. rev-vdW-DF2 made the structures and vibrations, from starts that learned potentials proposed, and r²SCAN+rVV10, optB88-vdW and RPBE are single points on those structures. optB88-vdW is close kin to rev-vdW-DF2, so their agreement shows little. RPBE has no dispersion, so it binds large fragments too weakly, to the slab and to each other. A star marks what is adsorbed. Energies are electronic, with no zero-point energy unless they say so. PET-MAD ran with D3 dispersion. A covered cell keeps its whole layer, and no barrier to getting through that is counted. Against 15 barriers of small molecules on Ru, Rh, Ir and NiAl, derived from measurements (three are those of functionals that match molecular beams, one of them RPBE), the mean absolute error was 0.41 eV (46% of the mean size) in rev-vdW-DF2, 0.50 (55%) in r²SCAN+rVV10, 0.35 (39%) in optB88-vdW and 0.16 (18%) in RPBE. On average rev-vdW-DF2 put the 7 from the gas 0.56 eV (77%) too low, the 5 splittings on the surface 0.29 eV (31%) too low and the 3 recombinations 0.28 eV (22%) too high. In rev-vdW-DF2, 29 differences between them of over 0.2 eV (0.87 on average) were 58% off, and 86% had the right sign. So rev-vdW-DF2 missed our pass mark (0.2 eV and 25%, with differences under 50% off and 85% right in sign). RPBE met it. Trends between faces are barely tested. No measured case had a halogen, a precursor or a large ligand, or was on Mo or a silicide. That check is of clean faces. Among spectators only two values were checked, water's binding among O on Ru and CO's barrier to burning among O on Rh (with 0.44 of a layer, against the measured 0.5), and the mean absolute error was 0.18 eV (20% of the mean size) in rev-vdW-DF2, 0.33 (37%) in r²SCAN+rVV10, 0.18 (21%) in optB88-vdW and 0.27 (30%) in RPBE. These are too few for a pass."], "members": [{"member": "none", "note": "The saddle's mode hardly changes the reacting Mo–F distance, so it's mainly another motion, such as a turn, a slide or an approach to the slab.", "r²SCAN+rVV10": -2.73, "optB88-vdW": -2.34, "RPBE": -1.52}, {"member": "N(CH3)2*, 4 in the cell, or 3.2 a nm²", "note": "The saddle's mode hardly changes the reacting Mo–F distance, so it's mainly another motion, such as a turn, a slide or an approach to the slab. Its own record lists doubts.", "r²SCAN+rVV10": -2.64, "optB88-vdW": -2.34, "RPBE": -0.66}, {"member": "I*, 6 in the cell, or 4.8 a nm²", "note": "Its own record lists doubts. ", "rev-vdW-DF2": -0.78, "r²SCAN+rVV10": -1.49, "optB88-vdW": -0.98, "RPBE": 0.65}, {"member": "CH3*, 8 in the cell, or 6.5 a nm²", "note": "The saddle's mode hardly changes the reacting Mo–F distance, so it's mainly another motion, such as a turn, a slide or an approach to the slab. Its own record lists doubts. ", "rev-vdW-DF2": -0.34, "r²SCAN+rVV10": -0.92, "optB88-vdW": -0.69, "RPBE": 0.71}, {"member": "Cl*, 8 in the cell, or 6.5 a nm²", "note": "Its own record lists doubts. ", "rev-vdW-DF2": -0.77, "r²SCAN+rVV10": -1.25, "optB88-vdW": -0.98, "RPBE": 0.28}, {"member": "F*, 9 in the cell, or 7.3 a nm²", "note": "The saddle's mode hardly changes the reacting Mo–F distance, so it's mainly another motion, such as a turn, a slide or an approach to the slab. Its own record lists doubts. ", "r²SCAN+rVV10": -1.2, "optB88-vdW": -0.85, "RPBE": 0.59}, {"member": "H*, 9 in the cell, or 7.3 a nm²", "note": "The saddle's mode hardly changes the reacting Mo–F distance, so it's mainly another motion, such as a turn, a slide or an approach to the slab. Its own record lists doubts. ", "rev-vdW-DF2": -1.73, "r²SCAN+rVV10": -2.32, "optB88-vdW": -1.84, "RPBE": -0.84}, {"member": "F*, 12 in the cell, or 9.7 a nm²", "note": "Its own record lists doubts. ", "rev-vdW-DF2": -0.39, "r²SCAN+rVV10": -0.89, "optB88-vdW": -0.81, "RPBE": 0.44}, {"member": "F*, 18 in the cell, or 14.5 a nm²", "note": "In DFT a rough band between a minimum of the reactants and one of the products showed no saddle above both, so the top is the highest minimum on it. Its own record lists doubts. ", "r²SCAN+rVV10": -1.15, "optB88-vdW": -0.7, "RPBE": 0.65}, {"member": "Si*, 21 in the cell, or 16.9 a nm²", "note": "On the lowest proposed path DFT couldn't converge this step's saddle, so the barrier is only an estimate, which may be too high or too low. Its own record lists doubts. ", "rev-vdW-DF2": -2.19, "r²SCAN+rVV10": -2.81, "optB88-vdW": -2.44, "RPBE": -1.91}, {"member": "Mo*, 24 in the cell, or 19.4 a nm²", "note": "Its own record lists doubts.", "rev-vdW-DF2": -5.41, "r²SCAN+rVV10": -6.3, "optB88-vdW": -5.56, "RPBE": -3.9}]}]}